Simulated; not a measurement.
{"formula": "TiC", "space_group": "Fm-3m", "property": "the elastic constants, and the bulk, shear and Young's moduli", "method": {"name": "small strains, starting from the crystal as relaxed in r²SCAN+rVV10", "program": "our DFT code", "run_in": "r²SCAN+rVV10", "as_run": ["Our DFT code strained the relaxed crystal, in r²SCAN+rVV10."], "in_general": "The cell is strained slightly along each independent direction, its atoms are relaxed, and the elastic constants are read from the stresses, in the ground state's own method and magnetic order. The moduli are Hill's means for a dense polycrystal at 0 K. They say how a perfect crystal gives at first, and nothing of when it yields or breaks. Our DFT code, VASP or ABINIT gives the forces and stresses, and our own scripts fit the constants to them. Outside our DFT code they also relax the atoms, and they correct VASP's stress for its cutoff."}, "notes": ["Our DFT code strained the relaxed crystal, in r²SCAN+rVV10."], "values": {"bulk_modulus_in_GPa": 267, "shear_modulus_in_GPa": 196, "Young's_modulus_in_GPa": 472}, "structure": {"cell": {"a": 4.321}, "sites": [["Ti", "4a", 0, 0, 0], ["C", "4b", 0.5, 0.5, 0.5]], "relaxed_in": "r²SCAN+rVV10", "starting_structure": "a measured one from the Crystallography Open Database"}, "notes_on_the_results": {"notes": ["Elastic constants in GPa (atoms relaxed under strains of about 2%): C₁₁ = 543, C₁₂ = 130, C₄₄ = 189.", "A polycrystal, by Hill's mean: bulk modulus 267 GPa, shear modulus 196 GPa, Young's modulus 472 GPa, Poisson's ratio 0.21."]}, "run_times": {"this_calculation": ["Our DFT code, r²SCAN+rVV10 relaxation in a fixed cell for the elastic constants, 2 runs (2 atoms, 27×27×27 k-mesh, 1 step): 6 to 12 s each on 16 vCPUs."]}}